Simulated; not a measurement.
{"formula": "Rb3NaRu2O8", "space_group": "P-3m1", "property": "phonon spectrum", "method": {"name": "harmonic phonons by finite displacements in r²SCAN", "program": "Our DFT code for the forces and phonopy 4.13 for the interpolation, with our own scripts for the force constants and sums", "known_error": "In our tests of r²SCAN, 11 of 136 crystals with a measured structure had an imaginary mode, and in 7 crystals whose lowest mode was at 20i to 73i cm⁻¹, VASP's lay within 9 cm⁻¹ of it."}, "notes": ["Its magnetic state has less symmetry than its space group, as has any distortion that comes with it, which can split modes, and where it makes two kinds of one named point, the softer is listed.", "The LO–TO splitting is from Born charges and ε∞ found by perturbation theory in our DFT code with PBEsol+U, on the crystal as relaxed in PBEsol+U, with a U of 3.5 eV on Ru, so the longitudinal modes and the highest frequency are less sure than the rest.", "The optical frequencies at Γ are without the shift of the longitudinal modes.", "The zone's boundary is listed only where a wave doubles the cell.", "A negative frequency is an imaginary one.", "The remaining notes are on the crystal's structure and ground state.", "r²SCAN can choose the wrong magnetic order, or give one to a crystal that really has none."], "caution": "Some of these results are doubtful; see the notes after them.", "structure": {"cell": {"a": 6.053, "c": 7.913}, "sites": [["Rb", "1a", 0, 0, 0], ["Rb", "2d", "1/3", "2/3", 0.3469], ["Na", "1b", 0, 0, 0.5], ["Ru", "2d", "1/3", "2/3", 0.7821], ["O", "2d", "1/3", "2/3", 1.0025], ["O", "6i", 0.1771, 0.8229, 0.6935]], "relaxed_in": "r²SCAN", "starting_structure": "a calculated one from the Materials Project"}, "values": {"has_imaginary_modes": null, "highest_frequency_cm-1": 888, "optical_frequencies_at_gamma_cm-1": [28, 28, 54, 54, 77, 82, 82, 86, 92, 94, 101, 101, 101, 101, 111, 120, 124, 129, 177, 177, 186, 223, 223, 236, 237, 256, 258, 259, 266, 267, 287, 761, 761, 771, 771, 813, 828, 862, 865], "highest_longitudinal_frequency_at_gamma_cm-1": 886, "frequencies_at_zone_boundary_cm-1": {"A": [-13, -7, 32, 32, 44, 45, 76, 79, 79, 87, 96, 96, 102, 102, 102, 108, 109, 109, 111, 120, 125, 177, 177, 193, 224, 224, 230, 230, 262, 262, 266, 267, 278, 301, 760, 761, 771, 771, 824, 844, 861, 888], "L": [38, 50, 54, 58, 67, 72, 74, 78, 80, 91, 92, 92, 93, 101, 103, 105, 109, 115, 117, 135, 140, 170, 174, 184, 225, 226, 236, 240, 258, 260, 268, 273, 275, 282, 760, 772, 791, 798, 813, 826, 860, 864], "M": [38, 40, 40, 49, 52, 64, 70, 73, 78, 86, 86, 89, 93, 93, 107, 107, 117, 124, 129, 137, 142, 168, 175, 186, 217, 235, 244, 250, 252, 252, 262, 272, 283, 288, 760, 772, 784, 804, 811, 825, 859, 860]}, "dispersion_cm-1": {"(ζ, 0, 0)": {"ζ = 0": [0, 0, 0, 28, 42, 54, 54, 77, 82, 82, 86, 93, 94, 101, 101, 101, 111, 113, 120, 123, 129, 177, 186, 193, 223, 236, 237, 256, 256, 259, 259, 266, 267, 287, 761, 761, 771, 811, 813, 828, 862, 865], "ζ = 1/4*": [25, 28, 35, 45, 54, 59, 68, 74, 76, 80, 86, 90, 92, 96, 104, 105, 112, 125, 125, 128, 131, 176, 179, 189, 220, 236, 240, 254, 255, 256, 258, 270, 274, 289, 761, 771, 772, 811, 813, 825, 861, 863], "ζ = 1/2": [38, 40, 40, 49, 52, 64, 70, 73, 78, 86, 86, 89, 93, 93, 107, 107, 117, 124, 129, 137, 142, 168, 175, 186, 217, 235, 244, 250, 252, 252, 262, 272, 283, 288, 760, 772, 784, 804, 811, 825, 859, 860]}, "(ζ, ζ, 0)": {"ζ = 0": [0, 0, 0, 28, 42, 54, 54, 77, 82, 82, 86, 93, 94, 101, 101, 101, 111, 113, 120, 123, 129, 177, 186, 193, 223, 236, 237, 256, 256, 259, 259, 266, 267, 287, 761, 761, 771, 811, 813, 828, 862, 865], "ζ = 1/3*": [32, 44, 44, 51, 51, 68, 74, 77, 77, 78, 88, 88, 100, 104, 104, 105, 116, 125, 125, 141, 141, 171, 178, 178, 216, 232, 248, 249, 252, 258, 258, 279, 279, 288, 768, 768, 785, 806, 806, 826, 859, 860], "ζ = 1/2": [38, 40, 40, 49, 52, 64, 70, 73, 78, 86, 86, 89, 93, 93, 107, 107, 117, 124, 129, 137, 142, 168, 175, 186, 217, 235, 244, 250, 252, 252, 262, 272, 283, 288, 760, 772, 784, 804, 811, 825, 859, 860]}, "(0, 0, ζ)": {"ζ = 0": [0, 0, 0, 28, 28, 54, 54, 77, 82, 82, 87, 93, 94, 101, 101, 101, 101, 111, 120, 129, 136, 177, 177, 200, 223, 223, 236, 237, 258, 259, 266, 267, 287, 292, 761, 761, 771, 771, 828, 838, 862, 886], "ζ = 1/4*": [13, 14, 22, 23, 47, 51, 51, 79, 80, 86, 92, 95, 96, 101, 101, 104, 105, 111, 119, 120, 134, 177, 177, 197, 223, 223, 233, 234, 260, 260, 266, 267, 281, 298, 760, 761, 771, 771, 826, 842, 862, 887], "ζ = 1/2": [-13, -7, 32, 32, 44, 45, 76, 79, 79, 87, 96, 96, 102, 102, 102, 108, 109, 109, 111, 120, 125, 177, 177, 193, 224, 224, 230, 230, 262, 262, 266, 267, 278, 301, 760, 761, 771, 771, 824, 844, 861, 888]}}, "density_of_states": {"bin_width_cm-1": 50, "percent_of_modes": [8, 25, 17, 7, 9, 15, 0, 0, 0, 0, 0, 0, 0, 0, 0, 8, 6, 5], "percent_imaginary": "<0.1"}, "mean_frequency_cm-1": null, "zero_point_energy_meV_per_atom": null, "vibrational_entropy_J_per_K_mol_atoms": null, "isochoric_heat_capacity_J_per_K_mol_atoms": null}, "ground_state": {"method": "r²SCAN", "program": "our DFT code", "energy_above_hull_meV_per_atom": 1, "magnetic_order": "antiferromagnetic"}, "notes_on_the_results": {"notes": ["The force constants are from frozen waves at 6 distinct wavevectors, on a superlattice that is at least 12 Å across. One more wave was calculated, where the interpolation was imaginary.", "It isn't settled whether any mode is imaginary. The lowest calculated mode is 13i cm⁻¹ at A. That mode's stiffness is within the calculation's noise of zero. It has 51% of its kinetic energy on Rb and 47% on O, and moves the atoms mostly perpendicular to c. O moves furthest.", "The sums over the modes don't count as values, since they need every mode to be real, which is in doubt. With every imaginary mode taken as a real one of the same size, the sums over the zone give a mean frequency of 271 cm⁻¹, a zero-point energy of 50.3 meV per atom, and at 298 K an entropy of 32.2 and a heat capacity of 20.7 J/(K·mol of atoms). The lowest gap in the spectrum runs from 142 to 168 cm⁻¹.", "The forces are those of its calculated antiferromagnetic order at 0 K.", "The dispersion's lines are in the reciprocal axes of the conventional cell, and run from Γ up to the wave that doubles the primitive cell. A point with * is interpolated, which is least sure for the lowest branches, and can make a real mode imaginary. At ζ = 0 the longitudinal modes have their shift for that direction. The moments make some equivalent directions unlike. Each line is only one of those, and its indices don't say which. Here the interpolation may well make the lowest modes too soft.", "The remaining notes are on the crystal's structure and ground state.", "Without a U, the gap in r²SCAN of a compound with moments on an open d shell can be several times too narrow.", "The ground state leaves out spin–orbit coupling, which is strong on Ru, and can change or remove the moments, and with them the order and any gap."]}, "run_times": {"this_property": ["Our DFT code, r²SCAN single point, 131 runs (spin-polarised): from 23 s (28 atoms, 75 k-points) to 3.5 min (140 atoms, 15 k-points) on 16 vCPUs (AMD EPYC), summing to 2.2 h.", "Our DFT code, PBEsol+U single point, 2 runs (28 atoms, 18 k-points, spin-polarised): 16 to 19 s each on 4 vCPUs (AMD EPYC).", "Our DFT code, PBEsol+U single point (28 atoms, 72 k-points, spin-polarised): 15 s on 16 vCPUs (AMD EPYC).", "Our DFT code, PBEsol+U search for the lowest filling of the orbitals (28 atoms, 8 k-points, spin-polarised, light settings): 17 s on 4 vCPUs (AMD EPYC).", "Our DFT code, PBEsol+U relaxation (28 atoms, 18 k-points, spin-polarised, 5 steps): 13 s on 16 vCPUs (AMD EPYC).", "Our DFT code, PBEsol+U single point with band energies, 2 runs (28 atoms, 72 k-points, spin-polarised): 28 s (bands at 27 k-points) and 43 s (bands at 73 k-points) on 16 vCPUs (AMD EPYC).", "Our DFT code, PBEsol+U DFPT permittivity and Born charges with their ground state (28 atoms, 48 k-points, further k-points of its own for the field's response, spin-polarised): 77 s on 16 vCPUs (AMD EPYC).", "phonopy, phonon spectrum and thermal properties from given force constants (14 atoms): 5 s on 4 vCPUs (AMD EPYC).", "phonopy, phonon density of states from given force constants (14 atoms): 3 s on 4 vCPUs (AMD EPYC).", "phonopy, phonon dispersion from given force constants (14 atoms): 2 s on 4 vCPUs (AMD EPYC).", "Together these used 37 vCPU-hours."]}}